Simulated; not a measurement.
{"formula": "Hg3CrO2F6", "space_group": "R-3m", "property": "relaxed structure and formation energy", "method": {"name": "r²SCAN+U+rVV10 (U = 1 eV on Cr)", "program": "dft", "known_error": "On oxides and halides with a U in our tests, it missed measured formation enthalpies by 0.03 eV per atom and volumes by 2% on average; but in 131 F-rich crystals, r²SCAN+rVV10, mostly without a U, made every volume smaller than the measured one, by 6% on average. Its competing phases and elements may have used any of our builds. Put on one zero, their energies agreed within 0.13 meV per atom in nine of ten, but about one magnetic run in fifty ended in another state."}, "notes": ["A learned potential took the relaxation's first steps, and DFT finished it. No distortion of lower symmetry was looked for, except any that an order of spins or orbitals brings, so the crystal may be unstable against one.", "The values with spin–orbit coupling rest on a further run, with no atom moved and the spins started along c. All the others leave it out.", "The hull is built from a list of measured and predicted phases of these elements, in the same method. Most of those were relaxed by a learned potential and then loosely by DFT, which in a few left the potential's cell as it was.", "The energies of the metals with a U, and of O₂, F₂ and Cl₂, each have a shift that is fitted to measured formation enthalpies.", "In our tests on fluorides of Cr and Co, the method favoured the metal's higher valence by about 0.2 eV per metal atom, which bears on the energy above the hull.", "In our tests on five chlorides and bromides, the gap in r²SCAN with a U was up to 1.5 eV too narrow. We have tested no fluoride, whose gap may be several eV too narrow.", "r²SCAN+U+rVV10 can choose the wrong magnetic order, or give one to a crystal that really has none."], "caution": "Some of these results are doubtful; see the notes after them.", "structure": {"cell": {"a": 7.188, "c": 11.13}, "sites": [["Hg", "9d", 0.5, 0, 0.5], ["Cr", "3b", 0, 0, 0.5], ["O", "6c", 0, 0, 0.1571], ["F", "18h", 0.1193, 0.8807, 0.5961]], "relaxed_in": "r²SCAN+U+rVV10 (U = 1 eV on Cr)", "before_relaxation": {"source": "a calculated one, made by putting other elements into a structure from the Materials Project or the Crystallography Open Database and relaxing it with the learned potential PET-OMat", "space_group": "R-3m", "cell": {"a": 7.334, "c": 11.848}, "sites": [["Hg", "9d", 0.5, 0, 0.5], ["Cr", "3b", 0, 0, 0.5], ["O", "6c", 0, 0, 0.1665], ["F", "18h", 0.1203, 0.8797, 0.5917]]}}, "values": {"formation_energy_eV_per_atom": -1.755, "energy_above_hull_meV_per_atom": 11, "band_gap_eV": 0.07, "gap_is_direct": true, "least_direct_gap_eV": 0.07, "density_g_per_cm3": 8.0, "volume_Å3_per_atom": 13.83, "magnetic_order": "ferromagnetic", "kind_of_order_is_decided_in_this_method": false, "net_moment_μB_per_formula_unit": 2.0, "formation_energy_with_spin_orbit_eV_per_atom": -1.748, "band_gap_with_spin_orbit_eV": 0.07, "dimensions_of_bonding": 2, "is_polar": false, "nearest_neighbours_Å": {"Cr–F": 1.83, "Hg–O": 2.08}, "neighbours": {"Hg": "2 O at 2.08 Å (180° apart) and 6 F (4 at 2.65 and 2 at 2.71 Å)", "Cr": "6 F at 1.83 Å [CrF₆ octahedron]", "O": "3 Hg at 2.08 Å", "F": "1 Cr at 1.83 Å and 3 Hg (2 at 2.65 and 1 at 2.71 Å)"}, "shortest_distances_of_other_pairs_Å": {"Hg–Hg": 3.59, "Hg–Cr": 3.59}, "lowest_mixture_of_other_formulas": [{"formula": "Hg2OF2", "space_group": "Cmcm", "share_of_atoms": 0.625, "formation_energy_eV_per_atom": -1.202, "structure_is_from": "our own calculations"}, {"formula": "CrF3", "space_group": "R-3c", "share_of_atoms": 0.333, "formation_energy_eV_per_atom": -3.045, "structure_is_from": "the Materials Project"}, {"formula": "O2", "share_of_atoms": 0.042}], "energy_above_that_mixture_meV_per_atom": 11}, "notes_on_the_results": {"notes": ["Through its 2 O and 6 F, Hg shares edges with 8 Hg and 2 Cr, and corners with 2 Cr. Through its 6 F, Cr shares edges with 6 Hg, and corners with 6 Hg.", "The strongest bonds, judged by their lengths, form layers and separate CrF₆ groups, and the shortest contact between those is Hg–F at 2.65 Å.", "The formation energy is relative to solid Hg, Cr's fitted energy, O₂'s fitted energy and F₂'s fitted energy.", "Another structure of this formula, one from Alexandria in space group C2/m, lies 33 meV per atom above the crystal.", "The magnetic order is undecided, since the lowest states are too close to rank with confidence.", "The Cr ions lie on a symmetry axis and, by a rough count from the net moment, may have their d level partly filled, and no run started from a Jahn–Teller distortion that alternates from ion to ion. So r²SCAN+U+rVV10 could have missed a gap that needs such a distortion, or an order of the orbitals or charges.", "Occupations of the d shells' natural orbitals, out of 1 for each spin, with U = 1 eV on Cr: Cr, majority 0.96 × 2, 0.36, 0.33 × 2 and minority 0.28 × 2, 0.17, 0.14 × 2.", "The electrons with a U may settle in several states, and this is the lowest that a search found in this cell.", "The band gap is direct, at a point near k = (0.01, 0.01, 0.76). Both edges of the gap belong to the majority spin. Here k is in the reciprocal axes of the conventional cell.", "Spin–orbit coupling changes the gap by at most a third, and on average narrows the direct gaps by under a third of the least one, so the bands are taken not to be inverted by it."]}, "run_times": {"relaxation_and_ground_state": ["r²SCAN+U+rVV10 single point, 13 runs (12 atoms): from 10 s (112 k-points, light settings) to 50 s (128 k-points, spin-polarised, light settings) on 4 vCPUs (Intel Xeon), summing to 4.9 min.", "r²SCAN+U+rVV10 single point, 5 runs (24 atoms, spin-polarised, light settings): from 8 s (56 k-points) to 28 s (64 k-points) on 16 vCPUs, summing to 92 s.", "r²SCAN+U+rVV10 search for the lowest filling of the orbitals, 2 runs (12 atoms, 3×3×3 k-mesh, spin-polarised, light settings): 25 to 98 s each on 4 vCPUs (Intel Xeon).", "r²SCAN+U+rVV10 single point, 2 runs (12 atoms, spin-polarised): 39 s (32 k-points, light settings) and 97 s (50 k-points) on 4 vCPUs (Intel Xeon).", "r²SCAN+U+rVV10 relaxation, 4 runs (spin-polarised): from 29 s (12 atoms, 9×9×9 k-mesh, 2 steps) to 44 s (24 atoms, 320 k-points, 3 steps) on 16 vCPUs (Intel Xeon), summing to 2.3 min.", "r²SCAN+U+rVV10 single point with band energies, 4 runs (12 atoms, spin-polarised): from 13 s (175 k-points, bands at 13 k-points) to 32 s (640 k-points, bands at 160 k-points) on 16 vCPUs (Intel Xeon), summing to 89 s.", "r²SCAN+U+rVV10+SOC single point with band energies, 2 runs (12 atoms, 175 k-points): 28 s (bands at 13 k-points) and 33 s (with a search for the band edges over many further k-points) on 16 vCPUs (Intel Xeon).", "Together these used 2.3 vCPU-hours."]}}